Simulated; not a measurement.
{"series": "Responses to fields and strains: Wurtzites with 8 B on cation sites, in a cell of 48 formula units, as a film at 0% strain", "what_changes": "the host", "about": "These values are gathered from the members' own records, and the series may have further members that aren't given here. A pair of members is compared in the methods that have both. The methods disagree on it if two put it in opposite orders, each by more than any stated margin, and it's otherwise too close to tell if one is within that margin. Signs are counted likewise. A percentage is null where the mean size is within the margin. Agreement between methods doesn't show that they're right.", "quantities": [{"quantity": "the wurtzite phase's static permittivity along c", "methods_and_checks": [{"for": ["AlN", "Al0.67Sc0.33N"], "about": "DFT, for one domain at 0 K, from structures that the learned potential PET-MAD proposed. Each functional has its own relaxations. Against measurements, the static permittivity of stress-free cells in r²SCAN+rVV10 had errors of −35 to +15% (9 values) in AlN and its alloys."}, {"for": ["GaN"], "about": "DFT, for one domain at 0 K, from structures that the learned potential PET-MAD proposed. Each functional has its own relaxations. Against measurements, the static permittivity of stress-free cells in r²SCAN+rVV10 had errors of +0 to +1% (2 values) in GaN."}], "members": [{"member": "AlN", "r²SCAN+rVV10": 10.05, "r²SCAN": 10.12, "PBEsol": 10.5, "LDA": 10.17}, {"member": "GaN", "r²SCAN+rVV10": 11.84, "r²SCAN": 11.77, "PBEsol": 12.88, "LDA": 13.45}, {"member": "Al0.67Sc0.33N", "r²SCAN+rVV10": 16.51, "r²SCAN": 16.55, "PBEsol": 18.04, "LDA": 17.74}], "agreement": {"margin": 0.05, "all methods": {"on_each_member's_sign": {"agree": 3, "disagree": 0}, "on_each_pair's_order": {"agree": 3, "disagree": 0}}, "r²SCAN against r²SCAN+rVV10": {"on_each_member's_sign": {"agree": 3, "disagree": 0}, "on_each_pair's_order": {"agree": 3, "disagree": 0}, "mean_difference": 0.0133, "mean_absolute_difference_as_percent_of_the_mean_size": 0.5, "mean_absolute_difference_in_changes_between_members_as_percent_of_their_mean_size": 2.2}, "PBEsol against r²SCAN+rVV10": {"on_each_member's_sign": {"agree": 3, "disagree": 0}, "on_each_pair's_order": {"agree": 3, "disagree": 0}, "mean_difference": 1.01, "mean_absolute_difference_as_percent_of_the_mean_size": 7.9, "mean_absolute_difference_in_changes_between_members_as_percent_of_their_mean_size": 16.7}, "LDA against r²SCAN+rVV10": {"on_each_member's_sign": {"agree": 3, "disagree": 0}, "on_each_pair's_order": {"agree": 3, "disagree": 0}, "mean_difference": 0.987, "mean_absolute_difference_as_percent_of_the_mean_size": 7.7, "mean_absolute_difference_in_changes_between_members_as_percent_of_their_mean_size": 23.1}}}, {"quantity": "the wurtzite phase's e33, in C/m²", "methods_and_checks": [{"for": ["AlN", "Al0.67Sc0.33N"], "about": "DFT, for one domain at 0 K, from structures that the learned potential PET-MAD proposed. Each functional has its own relaxations. Against measurements, the constants e of stress-free cells in r²SCAN+rVV10 had errors of −13 to +24% (14 values) in AlN and its alloys."}, {"for": ["GaN"], "about": "DFT, for one domain at 0 K, from structures that the learned potential PET-MAD proposed. Each functional has its own relaxations. This quantity wasn't checked against measurements in GaN."}], "members": [{"member": "AlN", "r²SCAN+rVV10": 1.18, "r²SCAN": 1.11, "PBEsol": 1.37, "LDA": 1.45}, {"member": "GaN", "r²SCAN+rVV10": -0.02, "r²SCAN": 0.03, "PBEsol": -0.34, "LDA": -1.17}, {"member": "Al0.67Sc0.33N", "r²SCAN+rVV10": 2.5, "r²SCAN": 2.38, "PBEsol": 2.71, "LDA": 2.88}], "agreement": {"margin": 0.015, "all methods": {"on_each_member's_sign": {"agree": 2, "disagree": 1}, "on_each_pair's_order": {"agree": 3, "disagree": 0}}, "r²SCAN against r²SCAN+rVV10": {"on_each_member's_sign": {"agree": 2, "disagree": 1}, "on_each_pair's_order": {"agree": 3, "disagree": 0}, "mean_difference": -0.0467, "mean_absolute_difference_as_percent_of_the_mean_size": 6.5, "mean_absolute_difference_in_changes_between_members_as_percent_of_their_mean_size": 6.7}, "PBEsol against r²SCAN+rVV10": {"on_each_member's_sign": {"agree": 3, "disagree": 0}, "on_each_pair's_order": {"agree": 3, "disagree": 0}, "mean_difference": 0.0267, "mean_absolute_difference_as_percent_of_the_mean_size": 19.5, "mean_absolute_difference_in_changes_between_members_as_percent_of_their_mean_size": 21.0}, "LDA against r²SCAN+rVV10": {"on_each_member's_sign": {"agree": 3, "disagree": 0}, "on_each_pair's_order": {"agree": 3, "disagree": 0}, "mean_difference": -0.167, "mean_absolute_difference_as_percent_of_the_mean_size": 48.6, "mean_absolute_difference_in_changes_between_members_as_percent_of_their_mean_size": 60.7}}}, {"quantity": "the wurtzite phase's d33 with its plane clamped, in pm/V", "methods_and_checks": [{"for": ["AlN", "Al0.67Sc0.33N"], "about": "DFT, for one domain at 0 K, from structures that the learned potential PET-MAD proposed. Each functional has its own relaxations. Against measurements, the constants d of stress-free cells in r²SCAN+rVV10 had errors of −22 to +28% (9 values) in AlN and its alloys."}, {"for": ["GaN"], "about": "DFT, for one domain at 0 K, from structures that the learned potential PET-MAD proposed. Each functional has its own relaxations. This quantity wasn't checked against measurements in GaN."}], "members": [{"member": "AlN", "r²SCAN+rVV10": 2.93, "r²SCAN": 2.76, "PBEsol": 3.61, "LDA": 3.64}, {"member": "GaN", "r²SCAN+rVV10": -0.06, "r²SCAN": 0.07, "PBEsol": -0.95, "LDA": -3.83}, {"member": "Al0.67Sc0.33N", "r²SCAN+rVV10": 12.18, "r²SCAN": 11.5, "PBEsol": 14.79, "LDA": 15.41}], "agreement": {"margin": 0.05, "all methods": {"on_each_member's_sign": {"agree": 2, "disagree": 1}, "on_each_pair's_order": {"agree": 3, "disagree": 0}}, "r²SCAN against r²SCAN+rVV10": {"on_each_member's_sign": {"agree": 2, "disagree": 1}, "on_each_pair's_order": {"agree": 3, "disagree": 0}, "mean_difference": -0.24, "mean_absolute_difference_as_percent_of_the_mean_size": 6.5, "mean_absolute_difference_in_changes_between_members_as_percent_of_their_mean_size": 6.6}, "PBEsol against r²SCAN+rVV10": {"on_each_member's_sign": {"agree": 3, "disagree": 0}, "on_each_pair's_order": {"agree": 3, "disagree": 0}, "mean_difference": 0.8, "mean_absolute_difference_as_percent_of_the_mean_size": 27.6, "mean_absolute_difference_in_changes_between_members_as_percent_of_their_mean_size": 28.6}, "LDA against r²SCAN+rVV10": {"on_each_member's_sign": {"agree": 3, "disagree": 0}, "on_each_pair's_order": {"agree": 3, "disagree": 0}, "mean_difference": 0.0567, "mean_absolute_difference_as_percent_of_the_mean_size": 50.8, "mean_absolute_difference_in_changes_between_members_as_percent_of_their_mean_size": 57.2}}}, {"quantity": "the wurtzite phase's thickness coupling kt², in %", "methods_and_checks": [{"for": ["AlN", "Al0.67Sc0.33N"], "about": "DFT, for one domain at 0 K, from structures that the learned potential PET-MAD proposed. Each functional has its own relaxations. Against measurements, the coupling of stress-free cells in r²SCAN+rVV10 had errors of −4 to +94% (7 values) in AlN and its alloys."}, {"for": ["GaN"], "about": "DFT, for one domain at 0 K, from structures that the learned potential PET-MAD proposed. Each functional has its own relaxations. This quantity wasn't checked against measurements in GaN."}], "members": [{"member": "AlN", "r²SCAN+rVV10": 3.7, "r²SCAN": 3.3, "PBEsol": 5.1, "LDA": 5.5}, {"member": "GaN", "r²SCAN+rVV10": 0.0, "r²SCAN": 0.0, "PBEsol": 0.3, "LDA": 3.6}, {"member": "Al0.67Sc0.33N", "r²SCAN+rVV10": 17.2, "r²SCAN": 15.7, "PBEsol": 20.1, "LDA": 22.1}], "agreement": {"margin": 0.15, "all methods": {"on_each_member's_sign": {"agree": 2, "disagree": 0, "too_close_to_tell": 1}, "on_each_pair's_order": {"agree": 3, "disagree": 0}}, "r²SCAN against r²SCAN+rVV10": {"on_each_member's_sign": {"agree": 2, "disagree": 0, "too_close_to_tell": 1}, "on_each_pair's_order": {"agree": 3, "disagree": 0}, "mean_difference": -0.633, "mean_absolute_difference_as_percent_of_the_mean_size": 9.1, "mean_absolute_difference_in_changes_between_members_as_percent_of_their_mean_size": 8.7}, "PBEsol against r²SCAN+rVV10": {"on_each_member's_sign": {"agree": 2, "disagree": 0, "too_close_to_tell": 1}, "on_each_pair's_order": {"agree": 3, "disagree": 0}, "mean_difference": 1.53, "mean_absolute_difference_as_percent_of_the_mean_size": 22.0, "mean_absolute_difference_in_changes_between_members_as_percent_of_their_mean_size": 15.1}, "LDA against r²SCAN+rVV10": {"on_each_member's_sign": {"agree": 2, "disagree": 0, "too_close_to_tell": 1}, "on_each_pair's_order": {"agree": 3, "disagree": 0}, "mean_difference": 3.43, "mean_absolute_difference_as_percent_of_the_mean_size": 49.3, "mean_absolute_difference_in_changes_between_members_as_percent_of_their_mean_size": 18.0}}}, {"quantity": "the wurtzite phase's C33, in GPa", "methods_and_checks": [{"for": ["AlN", "Al0.67Sc0.33N"], "about": "DFT, for one domain at 0 K, from structures that the learned potential PET-MAD proposed. Each functional has its own relaxations. Against measurements, the stiffness of stress-free cells in r²SCAN+rVV10 had errors of −16 to +14% (19 values) in AlN and its alloys."}, {"for": ["GaN"], "about": "DFT, for one domain at 0 K, from structures that the learned potential PET-MAD proposed. Each functional has its own relaxations. Against measurements, the stiffness of stress-free cells in r²SCAN+rVV10 had errors of −2 to +5% (5 values) in GaN."}], "members": [{"member": "AlN", "r²SCAN+rVV10": 404.0, "r²SCAN": 401.0, "PBEsol": 380.0, "LDA": 399.0}, {"member": "GaN", "r²SCAN+rVV10": 396.0, "r²SCAN": 399.0, "PBEsol": 354.0, "LDA": 305.0}, {"member": "Al0.67Sc0.33N", "r²SCAN+rVV10": 205.0, "r²SCAN": 207.0, "PBEsol": 183.0, "LDA": 187.0}], "agreement": {"margin": 1.5, "all methods": {"on_each_member's_sign": {"agree": 3, "disagree": 0}, "on_each_pair's_order": {"agree": 3, "disagree": 0}}, "r²SCAN against r²SCAN+rVV10": {"on_each_member's_sign": {"agree": 3, "disagree": 0}, "on_each_pair's_order": {"agree": 3, "disagree": 0}, "mean_difference": 0.667, "mean_absolute_difference_as_percent_of_the_mean_size": 0.8, "mean_absolute_difference_in_changes_between_members_as_percent_of_their_mean_size": 3.0}, "PBEsol against r²SCAN+rVV10": {"on_each_member's_sign": {"agree": 3, "disagree": 0}, "on_each_pair's_order": {"agree": 3, "disagree": 0}, "mean_difference": -29.3, "mean_absolute_difference_as_percent_of_the_mean_size": 8.8, "mean_absolute_difference_in_changes_between_members_as_percent_of_their_mean_size": 10.1}, "LDA against r²SCAN+rVV10": {"on_each_member's_sign": {"agree": 3, "disagree": 0}, "on_each_pair's_order": {"agree": 3, "disagree": 0}, "mean_difference": -38.0, "mean_absolute_difference_as_percent_of_the_mean_size": 11.3, "mean_absolute_difference_in_changes_between_members_as_percent_of_their_mean_size": 43.2}}}]}